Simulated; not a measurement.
{"formula": "Nb4InB2S", "space_group": "P-6m2", "property": "Bader charges", "method": {"name": "r²SCAN, with Bader's analysis of the density", "program": "our DFT code", "known_error": "In our tests on over 100 crystals, our DFT code's and VASP's mean charges of an element differed by 0.01 e in the median, and by about 0.3 e at most, in perchlorates, where our DFT code's match a calculation with all the electrons."}, "notes": ["Sites are numbered by element in the order of the structure's list, and are given only where an element's atoms differ by 0.05 e or more.", "A Bader charge is not an oxidation state: in a salt it's usually smaller, and in an alloy it also counts how the atoms share the space.", "Our own script averages the atoms' charges, and gives any maximum of the density on a bond between two like atoms of a non-metal or metalloid to those atoms.", "Electrons between the atoms, as in an electride, count as an atom's unless the density has a maximum there."], "structure": {"cell": {"a": 3.313, "c": 12.948}, "sites": [["Nb", "2g", 0, 0, 0.3684], ["Nb", "2h", "1/3", "2/3", 0.1838], ["In", "1a", 0, 0, 0], ["B", "2i", "2/3", "1/3", 0.2723], ["S", "1d", "1/3", "2/3", 0.5]], "relaxed_in": "r²SCAN", "starting_structure": "a calculated one from the Open Quantum Materials Database"}, "values": {"mean_charges_e": {"Nb": 1.26, "In": -0.53, "B": -1.64, "S": -1.24}, "charges_of_unlike_sites_e": {"Nb1": 1.41, "Nb2": 1.11}, "mean_basin_volumes_Å3": {"Nb": 13.9, "In": 24.6, "B": 12.4, "S": 18.1}}, "ground_state": {"method": "r²SCAN", "program": "our DFT code", "energy_above_hull_meV_per_atom": 0, "magnetic_order": "none"}, "run_times": {"this_property": ["Our DFT code, r²SCAN single point with Bader charges (8 atoms, 900 k-points): 27 s on 4 vCPUs (AMD EPYC)."]}}